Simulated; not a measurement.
{"formula": "AlV4Se8", "space_group": "F-43m", "property": "band gap", "method": {"name": "HSE06, without phonons or spin–orbit coupling", "program": "dft", "known_error": "In our tests on 44 magnetic insulators of 3d metals, HSE06 missed the measured gap, mostly an edge of absorption, by 0.7 eV on average, and was usually too wide."}, "notes": ["The least direct gap is taken within one spin.", "HSE06 can open a false gap in a magnetic chalcogenide, pnictide or intermetallic compound of V, Cr, Fe, Co or Ni that is really a metal, or make a real gap far too wide: in one of our tests three times the measured one.", "The remaining notes are on the crystal's structure and ground state.", "r²SCAN can give a metal moments that are too large, or that the real one lacks, and can choose the wrong order."], "caution": "The crystal's structure or ground state is in some doubt; see the notes after the results.", "values": {"band_gap_eV": 0.45, "gap_type": "between opposite spins", "valence_top_at": "W", "conduction_bottom_at": "L", "least_direct_gap_eV": 1.1, "least_direct_gap_at": "W"}, "structure": {"cell": {"a": 10.204}, "sites": [["Al", "4a", 0, 0, 0], ["V", "16e", 0.3961, 0.3961, 0.3961], ["Se", "16e", 0.1356, 0.1356, 0.1356], ["Se", "16e", 0.6307, 0.6307, 0.6307]], "relaxed_in": "r²SCAN", "starting_structure": "a calculated one, made by putting other elements into a structure from the Materials Project or the Crystallography Open Database and relaxing it with the learned potential PET-OMat"}, "ground_state": {"method": "r²SCAN", "program": "dft", "energy_above_hull_meV_per_atom": 12, "band_gap_eV": 0.0, "magnetic_order": "ferromagnetic"}, "notes_on_the_results": {"notes": ["The valence top is in the minority spin, and the conduction bottom in the other.", "The remaining notes are on the crystal's structure and ground state.", "The V ions lie on a symmetry axis and, by a rough count from the net moment, may have their d level partly filled, and no run started from a Jahn–Teller distortion that alternates from ion to ion. So r²SCAN could have missed a gap that needs such a distortion, or an order of the orbitals or charges.", "The ground state's bands, in r²SCAN, touch or overlap only slightly, and that functional can close a real gap."]}, "run_times": {"this_property": ["HSE06 single point with band energies (13 atoms, 4×4×4 k-mesh, bands at 1 k-point, spin-polarised): 64 s on 16 vCPUs (Intel Xeon).", "PBEsol+U single point, 2 runs (13 atoms, 2×2×2 k-mesh, spin-polarised): 6 to 7 s each on 4 vCPUs (AMD EPYC).", "PBEsol+U search for the lowest filling of the orbitals (13 atoms, 2×2×2 k-mesh, spin-polarised, light settings): 64 s on 4 vCPUs (AMD EPYC).", "PBEsol+U single point, 3 runs (13 atoms, 2×2×2 k-mesh, spin-polarised): 6 to 9 s each on 4 vCPUs (AMD EPYC), summing to 24 s.", "HSE06 single point (13 atoms, 4×4×4 k-mesh, spin-polarised): 1.9 min on 16 vCPUs (Intel Xeon).", "Together these used 54 vCPU-minutes."]}}